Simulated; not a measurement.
{"formula": "C8H5NOS2", "space_group": "Pna2_1", "property": "relaxed structure and formation energy", "method": {"name": "r²SCAN+rVV10", "program": "dft", "known_error": "On molecular and organic crystals with hydrogen in our tests, none with a Hubbard U, it put 14 formation energies 0.1 eV per atom below their measured enthalpies, and made volumes 5% too small, on average. Its competing phases and elements may have used any of our builds. Put on one zero, their energies agreed within 0.13 meV per atom in nine of ten, but about one magnetic run in fifty ended in another state."}, "notes": ["The hull is built from a list of measured and predicted phases of these elements, in the same method. Most of those were relaxed by a learned potential and then loosely by DFT, which in a few left the potential's cell as it was.", "The formation energy leaves out zero-point energy, which matters with so much hydrogen.", "The cohesive energy is relative to free atoms, and not to free molecules.", "An organic compound can lie far above the hull and still keep, since its bonds change only over high barriers.", "The groups are judged by their atoms' distances, and leave out bonds to metals.", "A label such as C1 counts that element's sites, in the structure's order.", "The formation energy is relative to graphite, H₂ molecules, O₂ molecules, N₂ molecules and orthorhombic S₈.", "Our list of phases has no other structure of this formula, so none was compared.", "In a crystal of molecules, the gap in r²SCAN+rVV10 was typically 35 to 45% narrower than by G₀W₀ in our tests."], "values": {"formation_energy_eV_per_atom": -0.037, "energy_above_hull_meV_per_atom": 258, "cohesive_energy_eV_per_atom": 5.16, "band_gap_eV": 2.94, "gap_is_direct": false, "least_direct_gap_eV": 2.96, "density_g_per_cm3": 1.68, "volume_Å3_per_atom": 11.36, "magnetic_order": "none", "covalent_groups_of_non_metals_per_formula_unit": {"C8H5NOS2": 1}, "dimensions_of_bonding": 0, "is_polar": true, "nearest_neighbours_Å": {"C–H": 1.08, "C–O": 1.21, "C–N": 1.33, "C–C": 1.35, "C–S": 1.72}, "neighbours": {"C1, C3 and C7": "1 H at 1.08 to 1.09 Å and 2 C at 1.39 to 1.40 Å (C–C–C 118 to 120°)", "C2": "1 H at 1.09 Å, 1 C at 1.35 Å and 1 S at 1.72 Å (C–C–S 118°)", "C4": "2 C at 1.35 and 1.46 Å (129° apart) and 1 S at 1.74 Å", "C5": "1 N at 1.34 Å and 2 C at 1.40 and 1.46 Å", "C6": "1 O at 1.21 Å and 2 S at 1.76 and 1.79 Å", "C8": "1 H at 1.09 Å, 1 N at 1.33 Å and 1 C at 1.39 Å (N–C–C 123°)", "H1, H2, H3, H4 and H5": "1 C at 1.08 to 1.09 Å", "O": "1 C at 1.21 Å", "N": "2 C at 1.33 and 1.34 Å (118° apart)", "S1 and S2": "2 C at 1.72 to 1.79 Å (96 to 97° apart)"}, "lowest_mixture_of_other_formulas": [{"formula": "C", "share_of_atoms": 0.471}, {"formula": "(NH4)2S5", "space_group": "P2_1/c", "share_of_atoms": 0.331, "formation_energy_eV_per_atom": -0.3, "structure_is_from": "the Materials Project"}, {"formula": "(NH4)2SO4", "space_group": "Pna2_1", "share_of_atoms": 0.11, "formation_energy_eV_per_atom": -0.92, "structure_is_from": "the Materials Project"}, {"formula": "H2O", "space_group": "R-3", "share_of_atoms": 0.088, "formation_energy_eV_per_atom": -1.067, "structure_is_from": "the Materials Project"}], "energy_above_that_mixture_meV_per_atom": 258}, "structure": {"cell": {"a": 11.069, "b": 5.376, "c": 12.976}, "sites": [["C", "4a", 0.0061, 0.0417, 0], ["C", "4a", 0.0386, 0.5535, 0.3363], ["C", "4a", 0.0431, 0.8621, 0.0699], ["C", "4a", 0.0683, 0.3875, 0.8803], ["C", "4a", 0.0945, 0.1935, 0.9556], ["C", "4a", 0.115, 0.7685, 0.7612], ["C", "4a", 0.165, 0.8379, 0.0938], ["C", "4a", 0.2454, 0.0009, 0.0472], ["H", "4a", 0.023, 0.2547, 0.6077], ["H", "4a", 0.0889, 0.9336, 0.4817], ["H", "4a", 0.1236, 0.6456, 0.3533], ["H", "4a", 0.1586, 0.4936, 0.5643], ["H", "4a", 0.1976, 0.6983, 0.147], ["O", "4a", 0.1621, 0.9414, 0.7169], ["N", "4a", 0.2122, 0.174, 0.9798], ["S", "4a", 0.0414, 0.3109, 0.2499], ["S", "4a", 0.1932, 0.5636, 0.8436]], "relaxed_in": "r²SCAN+rVV10", "before_relaxation": {"source": "a measured one from the Crystallography Open Database", "space_group": "Pna2_1", "cell": {"a": 11.157, "b": 5.322, "c": 13.689}, "sites": [["C", "4a", 0.0133, 0.0504, 0], ["C", "4a", 0.0273, 0.5573, 0.3399], ["C", "4a", 0.0487, 0.8754, 0.0688], ["C", "4a", 0.0768, 0.3896, 0.8824], ["C", "4a", 0.1019, 0.197, 0.9571], ["C", "4a", 0.1228, 0.765, 0.7655], ["C", "4a", 0.1677, 0.8487, 0.0928], ["C", "4a", 0.2475, 0.0068, 0.0477], ["H", "4a", 0.0091, 0.2262, 0.5995], ["H", "4a", 0.0678, 0.9305, 0.4828], ["H", "4a", 0.097, 0.6477, 0.3557], ["H", "4a", 0.1713, 0.4931, 0.5652], ["H", "4a", 0.1932, 0.7274, 0.1382], ["O", "4a", 0.1693, 0.9374, 0.7219], ["N", "4a", 0.2182, 0.1783, 0.9808], ["S", "4a", 0.0311, 0.3167, 0.2543], ["S", "4a", 0.2006, 0.5674, 0.8468]]}}, "measured": ["Measured at 223 K: a = 11.157 Å, b = 5.322 Å and c = 13.689 Å (Zhou and Chen, Acta Crystallographica E, 2012; COD 2233583). The relaxed volume is 5.0% smaller. In the measured cell, the relaxed fractional coordinates put every atom but H within 0.13 Å of its measured place, and every H within 0.30 Å. A measured place of H is often rough, above all where it was found with X-rays, which hardly see H and put it too near the atom that it is bonded to."], "notes_on_the_results": {"notes": ["DFT reaches this structure both by itself and after a learned potential has taken the relaxation's first steps. No distortion of lower symmetry was looked for, except any that an order of spins or orbitals brings, so the crystal may be unstable against one.", "Its volume ends 5% smaller than in the measured structure from which it began. The calculation leaves out thermal and zero-point expansion.", "The strongest bonds, judged by their lengths, form separate C₈H₅ONS₂ groups, and the shortest contact between those is H–H at 2.05 Å. Between atoms other than H it is C–O at 3.15 Å.", "No moments survive from a start with parallel spins.", "The band gap is indirect, from a point near k = (0.5, 0.31, 0.25) to Γ. The least direct gap lies at a point near k = (0.19, 0, 0). Here k is in the reciprocal axes of the conventional cell."]}, "run_times": {"relaxation_and_ground_state": ["The learned potential PET-MAD, first guess at the structure, which DFT may not use (68 atoms): 60 s on 4 vCPUs (AMD EPYC).", "r²SCAN+rVV10 single point, 2 runs (68 atoms, 12 k-points, spin-polarised): 25 to 27 s each on 16 vCPUs (Intel Xeon).", "r²SCAN+rVV10 relaxation, 4 runs (68 atoms): from 23 s (12 k-points, 2 steps) to 89 s (12 k-points, 16 steps) on 16 vCPUs (Intel Xeon), summing to 3.3 min.", "r²SCAN+rVV10 single point with band energies, 3 runs (68 atoms, 12 k-points): from 20 s (bands at 7 k-points) to 47 s (bands at 37 k-points) on 16 vCPUs (Intel Xeon), summing to 1.7 min.", "Together these used 97 vCPU-minutes."]}}